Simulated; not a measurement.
{"formula": "La9In5S21", "space_group": "R3", "property": "band gap", "method": {"name": "HSE06, without phonons or spin–orbit coupling, but for the values that name the coupling", "program": "dft", "known_error": "In our tests on 150 semiconductors to which it gave 1 to 4 eV, HSE06 missed the measured gap by 0.3 eV on average, and was up to about 1 eV too narrow in ionic ones."}, "notes": ["Whether the gap is direct is left open, since the calculated cell is nearly 3 copies of a smaller one, whose bands it folds together."], "structure": {"cell": {"a": 17.764, "c": 19.069}, "sites": [["La", "9b", 0.0226, 0.196, 0], ["La", "9b", 0.0272, 0.204, 0.3236], ["La", "9b", 0.0314, 0.2035, 0.6584], ["La", "9b", 0.1567, 0.6934, 0.4877], ["La", "9b", 0.1586, 0.6938, 0.8301], ["La", "9b", 0.162, 0.695, 0.1645], ["In", "3a", 0, 0, 0.2174], ["In", "3a", 0, 0, 0.4061], ["In", "3a", 0, 0, 0.714], ["In", "3a", 0, 0, 0.9025], ["In", "9b", -0.0062, 0.6637, 0.3518], ["In", "9b", 0.0007, 0.33, 0.8518], ["S", "9b", 0.0015, 0.3357, 0.392], ["S", "9b", -0.0005, 0.6662, 0.8921], ["S", "9b", 0.0146, 0.1317, 0.4689], ["S", "9b", 0.0141, 0.1236, 0.8034], ["S", "9b", 0.0159, 0.1337, 0.1511], ["S", "9b", 0.0122, 0.5472, 0.4067], ["S", "9b", 0.0206, 0.5505, 0.7444], ["S", "9b", 0.0247, 0.5592, 0.0734], ["S", "9b", 0.1237, 0.109, 0.3071], ["S", "9b", 0.1297, 0.1184, 0.9664], ["S", "9b", 0.1353, 0.1173, 0.6483], ["S", "9b", 0.1311, 0.3455, 0.9108], ["S", "9b", 0.1365, 0.3544, 0.5729], ["S", "9b", 0.1324, 0.3567, 0.2409]], "relaxed_in": "r²SCAN", "starting_structure": "a calculated one from the Materials Project"}, "values": {"band_gap_eV": 2.84, "gap_type": null, "least_direct_gap_eV": null, "band_gap_with_spin_orbit_eV": 2.83}, "ground_state": {"method": "r²SCAN", "program": "dft", "energy_above_hull_meV_per_atom": 4, "band_gap_eV": 2.3, "magnetic_order": "none"}, "notes_on_the_results": {"notes": ["The gap with spin–orbit coupling is HSE06's, less the 0.01 eV that the coupling takes from the gap in r²SCAN on this structure."]}, "run_times": {"this_property": ["HSE06 single point with band energies (70 atoms, 4 k-points, bands at 1 k-point): 85 s on 32 vCPUs (Intel Xeon).", "r²SCAN+SOC single point with band energies (70 atoms, 2×2×2 k-mesh, with a search for the band edges over many further k-points): 15 min on 16 vCPUs (AMD EPYC).", "Together these used 4.7 vCPU-hours.", "Of these, the runs added for a study of the band edges with spin–orbit coupling (methods run: r²SCAN+SOC) used 3.9 vCPU-hours.", "A calculation may also rest on runs that weren't added for it."]}}